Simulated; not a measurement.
{"formula": "Pd15PtSn4", "space_group": "P4/mmm", "property": "orbital make-up of the electronic states", "method": {"name": "r²SCAN, with Löwdin's projections of the states", "program": "our DFT code", "known_error": "In our tests on 61 crystals, our DFT code and VASP agreed within 0.05 eV on a centre and 1 point on a share nine times in ten, but another choice of orbitals often changes a share by 10 to 60% of itself, and typically moves a centre by 0.1 eV, or by 0.3 for an early metal's d and 0.7 for a metal's p."}, "notes": ["Our DFT code projects the states on free atoms' orbitals, made orthogonal by Löwdin's method, and our own script averages over energy, so counts and shares are approximate.", "A shell's centre is the mean energy of the middle 80% of its filled states, over all its element's atoms, and its marks are the means around their 10% and 90% points. Its count includes its share of the bonds, so a formally empty shell has one too.", "Energies are from the Fermi level, and states are counted down to −12 eV, or −17 for Sn 5s and Sn 5p. A shell may have gaps between its marks, so its centre is a mean and needn't be a level. Weight in a distant band can pull a mark far out, and the centre too.", "Densities of states are of both spins, and are converged to about 5%, except beside narrow peaks and in dips. Those at the Fermi level are averaged over about 0.1 eV, so beside a steep edge they take in its tail.", "The rest of the states lies in shells that aren't named, such as most elements' outer s, or in no orbital, as between the atoms. Most metals' empty p shells aren't projected on, so their neighbours' counts and shares take in part of that weight.", "These states are calculated without spin–orbit coupling, which would split Pt 5d and Sn 5p."], "structure": {"cell": {"a": 4.001, "c": 19.74}, "sites": [["Pd", "1a", 0, 0, 0], ["Pd", "2e", 0, 0.5, 0.5], ["Pd", "2g", 0, 0, 0.197], ["Pd", "2g", 0, 0, 0.3986], ["Pd", "4i", 0, 0.5, 0.0981], ["Pd", "4i", 0, 0.5, 0.2973], ["Pt", "1c", 0.5, 0.5, 0], ["Sn", "2h", 0.5, 0.5, 0.1957], ["Sn", "2h", 0.5, 0.5, 0.3987]], "relaxed_in": "r²SCAN", "starting_structure": "a calculated one from the Alexandria database"}, "values": {"filled_shells": {"Pd 4d": {"electrons_per_atom": 9.3, "centre_eV": -2.73, "lower_mark_eV": -4.7, "upper_mark_eV": -0.8}, "Pt 5d": {"electrons_per_atom": 9.0, "centre_eV": -2.63, "lower_mark_eV": -4.8, "upper_mark_eV": -0.3}, "Sn 5s": {"electrons_per_atom": 1.4, "centre_eV": -7.78, "lower_mark_eV": -9.6, "upper_mark_eV": -1.1}, "Sn 5p": {"electrons_per_atom": 2.4, "centre_eV": -4.32, "lower_mark_eV": -5.9, "upper_mark_eV": -1.5}}, "states_at_the_fermi_level_per_eV_per_atom": 0.36, "mean_states_per_eV_per_atom_in_ranges_from_the_fermi_level": {"−1.5 to 0 eV": 1.23, "−0.3 to 0 eV": 0.86, "0 to 0.3 eV": 0.41, "0 to 1.5 eV": 0.35}, "shares_at_the_fermi_level_percent": {"Pd 4d": 73, "Pt 5d": 9, "Sn 5p": 8, "Sn 5s": 2, "the rest": 8}, "states_at_the_fermi_level_per_eV_per_atom_of_its_element": {"Pd 4d": 0.35, "Pt 5d": 0.66, "Sn 5s": 0.041, "Sn 5p": 0.14}}, "ground_state": {"method": "r²SCAN", "program": "our DFT code", "energy_above_hull_meV_per_atom": 14, "magnetic_order": "none"}, "notes_on_the_results": {"notes": ["Within 1.5 eV of the Fermi level the density of states, per eV and atom and averaged over about 0.1 eV, is highest (1.97) at −1.40 eV. Within 1.5 eV of the Fermi level it is lowest (0.22) at +0.60 eV."]}, "run_times": {"this_property": ["Our DFT code, r²SCAN single point with density of states (20 atoms, 243 k-points, 1,024-point k-mesh for the density of states): 37 s on 16 vCPUs (AMD EPYC)."]}}